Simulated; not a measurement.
{"formula": "Al2O3", "space_group": "Cmcm", "property": "effective masses", "method": {"name": "r²SCAN without spin–orbit coupling or phonons, as the bare bands' conductivity masses, averaged over each edge's carriers at 300 K", "program": "The DFT code and BoltzTraP2 26.3.1", "known_error": "In our tests against HSE06 with spin–orbit coupling, r²SCAN's mean masses were 8% off for the electrons of 12 semiconductors and 13% off for the holes of nine, which were mostly too light."}, "notes": ["A carrier's mass is the harmonic mean over directions.", "The distance to the next band is the least at one k-point, among the states within 0.1 eV of the edge.", "The remaining notes are on the crystal's structure and ground state.", "The gap in r²SCAN is typically 20 to 30% too narrow, by our tests."], "structure": {"cell": {"a": 2.648, "b": 8.848, "c": 6.977}, "sites": [["Al", "4a", 0, 0, 0], ["Al", "4c", 0, 0.2456, 0.25], ["O", "4c", 0, 0.893, 0.25], ["O", "8f", 0, 0.3656, 0.5782]], "relaxed_in": "r²SCAN", "starting_structure": "a calculated one from the Open Quantum Materials Database"}, "values": {"electron_mass_mₑ": 0.38, "electron_masses_by_direction_mₑ": {"along a": 0.34, "along c": 0.4, "along b": 0.42}, "electron_density_of_states_mass_mₑ": 0.38, "effective_density_of_conduction_states_at_300_K_per_cm3": 5.8e+18, "conduction_bottom_at": "Γ", "distance_to_the_next_conduction_band_eV": 2.08, "hole_mass_mₑ": 1.2, "hole_masses_by_direction_mₑ": {"along c": 0.48, "along b": 3.6, "along a": 5.9}, "hole_density_of_states_mass_mₑ": 2.5, "effective_density_of_valence_states_at_300_K_per_cm3": 9.9e+19, "valence_top_at": "Γ", "distance_to_the_next_valence_band_eV": 0.65}, "ground_state": {"method": "r²SCAN", "program": "dft", "energy_above_hull_meV_per_atom": 294, "magnetic_order": "none"}, "notes_on_the_results": {"notes": ["The remaining notes are on the crystal's structure and ground state.", "The crystal lies 294 meV per atom above another structure of this formula, a measured one (COD 2300448) in space group R-3c."]}, "run_times": {"this_property": ["r²SCAN single point with band energies, 3 runs (10 atoms, 120 k-points): from 8 s (bands at 175 k-points) to 10 s (bands at 134 k-points) on 4 vCPUs (AMD EPYC), summing to 26 s.", "r²SCAN single point with band energies, 2 runs (10 atoms, 120 k-points, bands at 320 k-points): 5 to 6 s each on 16 vCPUs (AMD EPYC).", "BoltzTraP2, band interpolation and Boltzmann transport (10 atoms, 2 bands, 534 irreducible k-points): 6 s on 4 vCPUs (Intel Xeon).", "Together these used 5.1 vCPU-minutes."]}}